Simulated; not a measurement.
{"formula": "K6Br5Cl", "space_group": "C2/m", "property": "relaxed structure and formation energy", "method": {"name": "r²SCAN+rVV10", "program": "dft"}, "notes": ["A learned potential took the relaxation's first steps, and DFT finished it. No distortion of lower symmetry was looked for, except any that an order of spins or orbitals brings, so the crystal may be unstable against one.", "The hull is built from a list of measured and predicted phases of these elements, in the same method. Most of those were relaxed by a learned potential and then loosely by DFT, which in a few left the potential's cell as it was.", "A label such as K1 counts that element's sites, in the structure's order.", "The formation energy is relative to bcc K, solid Br₂ and Cl₂ molecules.", "Our list of phases has no other structure of this formula, so none was compared.", "The gap of a halide in r²SCAN+rVV10 is typically 25 to 35% too narrow, by our tests."], "structure": {"cell": {"a": 7.95, "b": 13.768, "c": 7.948, "beta": 109.48}, "sites": [["K", "4i", 0.2567, 0, 0.7462], ["K", "8j", 0.2446, 0.3372, 0.7456], ["Br", "2a", 0, 0, 0], ["Br", "4g", 0, 0.3313, 0], ["Br", "4h", 0, 0.1664, 0.5], ["Cl", "2d", 0, 0.5, 0.5]], "relaxed_in": "r²SCAN+rVV10", "before_relaxation": {"source": "a calculated one from the Alexandria database", "space_group": "C2/m", "cell": {"a": 8.135, "b": 14.092, "c": 8.136, "beta": 109.5}, "sites": [["K", "4i", 0.2561, 0, 0.7448], ["K", "8j", 0.2447, 0.3369, 0.7449], ["Br", "2a", 0, 0, 0], ["Br", "4g", 0, 0.3323, 0], ["Br", "4h", 0, 0.1664, 0.5], ["Cl", "2d", 0, 0.5, 0.5]]}}, "values": {"formation_energy_eV_per_atom": -2.029, "energy_above_hull_meV_per_atom": 2, "cohesive_energy_eV_per_atom": 3.22, "band_gap_eV": 5.12, "gap_is_direct": true, "least_direct_gap_eV": 5.12, "density_g_per_cm3": 2.71, "volume_Å3_per_atom": 34.17, "magnetic_order": "none", "dimensions_of_bonding": 3, "is_polar": false, "nearest_neighbours_Å": {"K–Cl": 3.18, "K–Br": 3.24}, "neighbours": {"K1": "1 Cl at 3.18 Å and 5 Br (2 at 3.25, 2 at 3.26 and 1 at 3.31 Å) [KClBr₅ octahedron]", "K2": "1 Cl at 3.18 Å and 5 Br (2 at 3.24, 2 at 3.25 and 1 at 3.29 Å) [KClBr₅ octahedron]", "Br1": "6 K (4 at 3.24 and 2 at 3.31 Å)", "Br2": "6 K (2 at 3.24, 2 at 3.26 and 2 at 3.29 Å)", "Br3": "6 K at 3.25 Å", "Cl": "6 K at 3.18 Å"}, "lowest_mixture_of_other_formulas": [{"formula": "KBr", "space_group": "Fm-3m", "share_of_atoms": 0.833, "formation_energy_eV_per_atom": -1.979, "structure_is_from": "the Materials Project"}, {"formula": "KCl", "space_group": "Fm-3m", "share_of_atoms": 0.167, "formation_energy_eV_per_atom": -2.288, "structure_is_from": "the Materials Project"}], "energy_above_that_mixture_meV_per_atom": 2}, "notes_on_the_results": {"notes": ["The relaxed crystal is itself among the listed phases, one from Alexandria.", "No moments survive from a start with parallel spins.", "The band gap is direct, at Γ."], "on_the_method": {"known_error": "On compounds with a large volume per atom in our tests, it missed measured formation enthalpies by 0.06 eV per atom and volumes by 1.7% on average. Its competing phases and elements may have used any of our builds. Put on one zero, their energies agreed within 0.13 meV per atom in nine of ten, but about one magnetic run in fifty ended in another state."}}, "run_times": {"relaxation_and_ground_state": ["The learned potential PET-MAD, first guess at the structure, which DFT may not use (12 atoms): 12 s on 4 vCPUs (AMD EPYC).", "r²SCAN+rVV10 single point (12 atoms, 3×3×3 k-mesh, spin-polarised): 12 s on 4 vCPUs (AMD EPYC).", "r²SCAN+rVV10 single point (12 atoms, 96 k-points): 5 s on 16 vCPUs (AMD EPYC).", "r²SCAN+rVV10 relaxation (12 atoms, 3×3×3 k-mesh, 5 steps): 8 s on 16 vCPUs (AMD EPYC).", "r²SCAN+rVV10 single point with band energies (12 atoms, 3×3×3 k-mesh, bands at 80 k-points): 10 s on 16 vCPUs (AMD EPYC).", "r²SCAN+rVV10 single point with band energies (12 atoms, 3×3×3 k-mesh, bands at 5 k-points): 8 s on 4 vCPUs (AMD EPYC).", "Together these used 8.3 vCPU-minutes."]}}